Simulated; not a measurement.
{"formula": "SrPa(BO3)2", "space_group": "R-3", "property": "refractive index and optical absorption", "method": {"name": "r²SCAN by independent particles, moved to HSE06's gap, without excitons, local fields, phonons or spin–orbit coupling", "program": "dft", "known_error": "We have no test on magnets, and in our tests on 54 other crystals with direct gaps over 1.2 eV, it missed the refractive index measured below the gap by 3% on average."}, "notes": ["Spin–orbit coupling, which is left out, splits a partly filled f shell, and may change the gap and this spectrum markedly.", "The onsets share the error of HSE06's gap. We have no test on such magnets, and in our tests on four magnetic dioxides of actinides HSE06 missed the measured gap by 0.3 eV on average.", "The remaining notes are on the crystal's structure and ground state.", "Few compounds of Pa have been made, so a missing competing phase is likelier than usual.", "A partly filled 5f shell has several states in r²SCAN, and a calculation can end in one that is up to 0.1 eV per atom above the lowest, with another gap and another ranking of the magnetic orders.", "r²SCAN puts the filled 5f levels of protactinium too high and the empty ones too low, so the real gap may be much wider than r²SCAN's, as it was by 1.5 to 2 eV in our tests of three dioxides.", "r²SCAN can choose the wrong magnetic order, or give one to a crystal that really has none."], "caution": "Some of these results are doubtful; see the notes after them.", "values": {"refractive_index_at_long_wavelengths": 1.72, "electronic_permittivity": 2.96, "refractive_index_at_589_nm": 1.74, "refractive_index_at_589_nm_by_polarisation": {"across c": 1.76, "along c": 1.69}, "birefringence_at_long_wavelengths": 0.063, "birefringence_at_589_nm": 0.065, "abbe_number": 52, "onset_of_direct_absorption_at_1_per_μm_eV": 3.8, "onset_above_band_gap_eV": 0.78, "onset_of_direct_absorption_at_10_per_μm_eV": 5.16, "direct_absorption_at_589_nm_per_μm": 0, "efficiency_of_an_ideal_solar_cell_0.5_μm_thick_by_direct_absorption_percent": 0.9}, "structure": {"cell": {"a": 5.167, "c": 17.614}, "sites": [["Sr", "3a", 0, 0, 0], ["Pa", "3b", 0, 0, 0.5], ["B", "6c", 0, 0, 0.2452], ["O", "18f", 0.0301, 0.2804, 0.2452]], "relaxed_in": "r²SCAN", "starting_structure": "a calculated one from the Alexandria database"}, "ground_state": {"method": "r²SCAN", "program": "dft", "energy_above_hull_meV_per_atom": 59, "magnetic_order": "ferromagnetic", "kind_of_order_is_decided_in_this_method": false}, "notes_on_the_results": {"notes": ["Every transition is moved up by 1.91 eV, which makes the least direct gap 3.02 eV, as in HSE06. That is also its band gap.", "The transition across r²SCAN's least direct gap, at Γ, is forbidden or nearly so: its Kane energy 2|p|²/m is under 0.01 eV. No transition at that point up to 3.0 eV higher has a mean Kane energy of 1 eV.", "Direct absorption that is under 1 per μm, but can still matter in a thick piece, begins at the least direct gap of 3.02 eV.", "Some polarisation reaches 1 per μm at 3.50 eV, and each has done so by 3.80 eV. But they don't all reach it at once until 4.91 eV. By axis, it is first reached at 3.79 eV across c and 3.50 eV along c.", "Up to 10 eV, the mean ε₂, smoothed by 0.1 eV, has a peak of 0.59 at 5.2 eV.", "Sunlight (AM1.5G) offers 1.8 mA/cm² above the band gap of 3.02 eV, of which a film 500 nm thick on a mirror, with no reflection at its front, absorbs 0.4. With only the radiative loss of a perfect absorber with that gap, a film's efficiency would be 0.9%. That is as uncertain as the absorption near the edge.", "The shift exceeds the gap that it corrects, so the strength of the absorption near the edge is uncertain. Where that absorption is strong, the index is uncertain too, even at long wavelengths. In a magnet one shift for all transitions is crude, and those within an ion's own shell, which colour many such crystals, are missing. With Pa, spin–orbit coupling could lower the edge by anything from almost nothing to about 1.2 eV, and no value from this spectrum is corrected for that. If p, d or f levels of Pa form a band edge, spin–orbit coupling mixes them, which can brighten a weak or forbidden transition, though not one that parity forbids, and can shrink the spread between polarisations. r²SCAN misplaces the f levels of Pa, so the transitions from or to them are unreliable.", "The remaining notes are on the crystal's structure and ground state.", "The ground state's moments on protactinium are the spins alone, without the orbital moments that spin–orbit coupling brings. The real moments on protactinium, and their order, may be quite different, or they may vanish.", "The magnetic order is undecided, since the lowest states are too close to rank with confidence.", "The gap depends on the order: in r²SCAN and on the same k-points, another state, with opposed spins and no net moment, has a gap that is 0.09 eV wider."]}, "run_times": {"this_property": ["HSE06 single point with band energies, 2 runs (10 atoms, 4×4×4 k-mesh, bands at 1 k-point, spin-polarised): 33 to 34 s each on 16 vCPUs (AMD EPYC).", "PBEsol+U single point, 2 runs (10 atoms, 25 k-points, spin-polarised): 6 to 10 s each on 4 vCPUs (Intel Xeon).", "PBEsol+U search for the lowest filling of the orbitals (10 atoms, 25 k-points, spin-polarised, light settings): 6 s on 4 vCPUs (Intel Xeon).", "r²SCAN single point with independent-particle optics, 2 runs (10 atoms, 392 k-points, spin-polarised): 30 s (1 k-point for the optics, 31 empty bands) and 77 s (47 empty bands, k·p interpolation between the k-points) on 16 vCPUs.", "Together these used 48 vCPU-minutes."]}}